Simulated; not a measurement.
{"formula": "MoO2Br2", "space_group": "Pmm2", "property": "Bader charges", "method": {"name": "r²SCAN+rVV10, with Bader's analysis of the density", "program": "our DFT code", "known_error": "In our tests on over 100 crystals, our DFT code's and VASP's mean charges of an element differed by 0.01 e in the median, and by about 0.3 e at most, in perchlorates, where our DFT code's match a calculation with all the electrons."}, "notes": ["Sites are numbered by element in the order of the structure's list, and are given only where an element's atoms differ by 0.05 e or more.", "A Bader charge is not an oxidation state: in a salt it's usually smaller, and in an alloy it also counts how the atoms share the space.", "Our own script averages the atoms' charges, and gives any maximum of the density on a bond between two like atoms of a non-metal or metalloid to those atoms."], "caution": "The crystal's structure or ground state is in some doubt; see the notes after the results.", "values": {"mean_charges_e": {"Mo": 2.54, "O": -0.94, "Br": -0.33}, "charges_of_unlike_sites_e": {"O1": -0.88, "O2": -1.01}, "mean_basin_volumes_Å3": {"Mo": 10.1, "O": 14.3, "Br": 38.1}}, "structure": {"cell": {"a": 3.708, "b": 8.442, "c": 3.98}, "sites": [["Mo", "1a", 0, 0, 0], ["O", "1a", 0, 0, 0.4276], ["O", "1c", 0.5, 0, 0.9271], ["Br", "2g", 0, 0.2884, 0.9016]], "relaxed_in": "r²SCAN+rVV10", "starting_structure": "a calculated one from the Alexandria database"}, "ground_state": {"method": "r²SCAN+rVV10", "program": "our DFT code", "energy_above_hull_meV_per_atom": 33, "magnetic_order": "none"}, "notes_on_the_results": {"notes": ["The basins leave out 8% of the cell, where the density is under 0.001 electrons per bohr³.", "The remaining notes are on the crystal's structure and ground state.", "The crystal lies 33 meV per atom above another structure of this formula, one from the Materials Project in space group Cc.", "At its size, the gap in r²SCAN+rVV10 is typically 20 to 40% too narrow, by our tests, and can be under half the real one."]}, "run_times": {"this_property": ["Our DFT code, r²SCAN+rVV10 single point with Bader charges (5 atoms, 294 k-points): 31 s on 4 vCPUs (Intel Xeon)."]}}